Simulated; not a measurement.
{"formula": "Ni4Ir3Zn", "space_group": "C2/m", "property": "plasma frequency and Fermi velocity", "method": {"name": "r²SCAN", "program": "The DFT code and BoltzTraP2 26.3.1", "known_error": "In our tests on 28 metals, its plasma frequencies missed the measured ones by 13% in the median and were mostly too high, most of all in the magnets Fe and FeSn, at 1.7 and 2.6 times the measured."}, "notes": ["BoltzTraP2 interpolated the bands from 1656 irreducible k-points. The sums over the Fermi surface are at 300 K, without spin–orbit coupling. The plasma frequency is Drude's, unscreened. All electrons are taken to have one mean free path λ, which isn't calculated. Correlations that make electrons heavier are left out.", "These are the figures of the magnetic order that is given, and can change much with that order.", "The remaining notes are on the crystal's structure and ground state.", "r²SCAN can give a metal moments that are too large, or that the real one lacks, and can choose the wrong order."], "caution": "The crystal's structure or ground state is in some doubt; see the notes after the results.", "values": {"plasma_frequency_eV": 4.66, "rms_fermi_velocity_1e5_m_per_s": 3.43, "resistivity_times_mean_free_path_1e-16_ohm_m2": 8.67, "lowest_plasma_frequency_eV": 3.63, "highest_plasma_frequency_eV": 5.65, "resistivity_times_mean_free_path_along_best_axis_1e-16_ohm_m2": 6.14, "resistivity_times_mean_free_path_along_worst_axis_1e-16_ohm_m2": 13.5, "spin_polarisation_of_current_percent": 23}, "structure": {"cell": {"a": 17.033, "b": 2.656, "c": 4.413, "beta": 94.62}, "sites": [["Ni", "4i", 0.1296, 0, 0.3802], ["Ni", "4i", 0.2511, 0, 0.7442], ["Ir", "2a", 0, 0, 0], ["Ir", "4i", 0.3699, 0, 0.1198], ["Zn", "2d", 0, 0.5, 0.5]], "relaxed_in": "r²SCAN", "starting_structure": "a calculated one from the Alexandria database"}, "ground_state": {"method": "r²SCAN", "program": "dft", "energy_above_hull_meV_per_atom": 49, "magnetic_order": "ferromagnetic", "kind_of_order_is_decided_in_this_method": false}, "notes_on_the_results": {"notes": ["The plasma frequency is 5.65 eV along b, 4.47 along c and 3.63 normal to the bc plane, with a root mean square of 4.66.", "The resistivity times λ is 6.14 × 10⁻¹⁶ Ω m² along b, 9.17 normal to the ab plane and 13.5 along a, with a harmonic mean of 8.67.", "The mean plasma frequency is 3.65 eV for the majority spin and 2.90 eV for the minority spin, which add in squares. In these sums the two spins have 0.32 and 0.56 states per eV and atom, with root-mean-square velocities of 4.44 and 2.68 × 10⁵ m/s. With one relaxation time, the current's spin polarisation is 23%, in favour of the majority spin.", "The remaining notes are on the crystal's structure and ground state.", "The magnetic order is undecided, since the lowest states are too close to rank with confidence."]}, "run_times": {"this_property": ["r²SCAN single point with band energies, 9 runs (8 atoms, 960 k-points, spin-polarised): from 38 s (bands at 287 k-points) to 69 s (bands at 320 k-points) on 16 vCPUs (Intel Xeon), summing to 8.4 min.", "BoltzTraP2, band interpolation and Boltzmann transport, 3 runs (8 atoms, 22 bands): from 11 s (241 irreducible k-points) to 22 s (1,656 irreducible k-points) on 4 vCPUs (Intel Xeon), summing to 45 s.", "Together these used 2.3 vCPU-hours."]}}